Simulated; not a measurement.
{"formula": "HfVZn4", "space_group": "F-43m", "property": "magnetocrystalline anisotropy and orbital moments", "method": {"name": "r²SCAN with spin–orbit coupling, by second variation with a local stand-in for r²SCAN's exchange–correlation kernel in the spins' response", "program": "dft", "known_error": "We haven't tested its orbital moments against measurements."}, "notes": ["Orbital moments are means over a site's atoms, within atomic spheres, in second variation, and positive where parallel to the atom's spin.", "The finest k-mesh has 432 points, with 61 empty bands and a smearing of 0.1 eV.", "The remaining notes are on the crystal's structure and ground state.", "r²SCAN can give a metal moments that are too large, or that the real one lacks, and can choose the wrong order."], "structure": {"cell": {"a": 7.124}, "sites": [["Hf", "4a", 0, 0, 0], ["V", "4c", 0.25, 0.25, 0.25], ["Zn", "16e", 0.6249, 0.6249, 0.6249]], "relaxed_in": "r²SCAN", "starting_structure": "a calculated one from the Alexandria database"}, "values": {"anisotropy_constant_MJ_per_m3": null, "spin_magnetisation_T": 0.36, "orbital_moments_μB": {"spins along a": {"Hf": 0.004, "V": -0.068}}}, "ground_state": {"method": "r²SCAN", "program": "dft", "energy_above_hull_meV_per_atom": 0, "magnetic_order": "ferromagnetic"}, "notes_on_the_results": {"notes": ["Spin–orbit coupling is added to the collinear state by second variation. In r²SCAN the spin moments within atomic spheres are Hf 0.05, V 2.47 μB.", "The crystal and its order are cubic, so to second order in the coupling no direction is favoured. The fourth-order constant that is left isn't calculated. In a metal it is usually some hundredths of a MJ/m³, but can be much more where an atom has a large orbital moment."]}, "run_times": {"this_property": ["r²SCAN single point with force-theorem magnetic anisotropy (6 atoms, 432 k-points, spin-polarised): 38 s on 4 vCPUs (AMD EPYC)."]}}